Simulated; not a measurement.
{"property": "core-level binding energies and their shifts (XPS)", "surface": "bare Si(100), with buckled dimers (p(2×2))", "species": "AlEt3 (triethylaluminium), adsorbed whole. Its Al is bonded to 1 Si of the surface.", "structure_from": "r²SCAN+rVV10 in our DFT code relaxed it, after a search with a learned potential. It's the lowest structure found in which the adsorbate stays whole, but the search also met a lower product of a reaction. In that functional it lies at -1.48 eV from the clean slab and the free adsorbate.", "series": ["Core levels after adsorption of compounds of Al on bare Si(100), with buckled dimers (p(2×2)), changing the ligands", "Core levels after adsorption of AlEt3 on the bare (100) faces of group IV, changing the crystal", "Core levels after adsorption of AlEt3 on Si(100), changing how the surface is ended"], "slab": "The slab was cut from the bulk crystal, with 7 atomic layers and an H-capped back. The lowest 2 layers and their H are held. Here its cell has 56 Si, 31 H, Al and 6 C in all, on 1.18 nm², which makes 0.85 of the added species per nm². The p(2×2) buckling stands in for the real face's closely related c(4×2).", "definition": "A binding energy is the energy that takes one electron out of that atom's core shell, with the other electrons relaxed and the nuclei held, as in the main line of an X-ray photoelectron spectrum (XPS). It counts from the clean face's vacuum level, with the substrate's own lines held where they are on the clean face, as spectra are aligned in practice. A measured spectrum counts from the sample's Fermi level, and so lies several eV lower, so it's the distances between the lines here, the substrate's included, that compare with one. A shift is this line less the other, so that a positive one is a higher binding energy. Its initial-state part is the change in the depth of the shell's Kohn–Sham level without a hole, and its final-state part is the rest, which is negative where the hole is better screened. Satellites, multiplets and vibrations are left out.", "method": "Plane-wave PAW DFT in VASP 6.6.1, in r²SCAN, HSE06 and PBEsol, all on that one structure, with a cutoff of 450 eV, real-space projectors, Gaussian smearing of 0.05 eV, a shifted 2×2 mesh, and the Coulomb kernel cut off across the vacuum. The PAW files are Si_GW, H, Al_GW and C. Each energy is the difference of two self-consistent total energies, with and without the hole (ΔSCF). The hole is spherical and has no spin, and the rest of the core is frozen. The runs have no spin. The electron leaves the slab. Our own classical correction turns the thin slab, with a hole in every cell, into a thick solid with one hole. It treats the hole as a charge in a layered dielectric (after Komsa and Pasquarello, Phys. Rev. Lett. 110, 095505, 2013), whose permittivity is the slab's own answer to a field in r²SCAN. With a hole the bands' fillings are held, with few or no empty bands, so VASP's warnings of too few bands and of their order are expected. The energy is minimised until a step gains under 3 meV, or for at most 16 steps (twice, if those still gain over 30), in PBEsol from the ground state's orbitals, and then in each other functional from the last one's. That aims at the state which grows out of the ground state, though where the hole pulls an empty level down, electrons can drift into it. HSE06 took one point of that mesh, plus r²SCAN's change from there to the whole mesh. Charges are Bader's, from critic2, and count the hole's own. They're only a rough guide to a shift, since a hole makes its atom's basin swell, and the border between two atoms of one element moves easily. So a species' gain of Bader electrons overstates what the hole draws from the slab, most of all where its atom is bonded to the surface. A bond here is a distance within about 0.4 Å of the sum of two covalent radii.", "scale": "The calculation gives only differences, so each functional is made to match one measured line of each element, which no shift depends on: Al 2p3/2 at 72.7 eV from the Fermi level in aluminium (as given by Preobrajenski et al., 2021), with HSE06 made to match r²SCAN on AlCl3 gas instead; C 1s at 290.84 eV in CH4 gas (as given by Wang and Chong, 2025); Si 2p3/2 at 107.1 eV in SiH4 gas (our estimate from the 107.3 eV that Ozaki et al., 2016 give for Si 2p, which we take for the doublet's centre). ", "known_errors": "Our lab check was on bare and ended faces of Si, Ge, diamond and SiC, small organic molecules on Si and Ge, and bare III–V faces. r²SCAN missed 31 measured shifts between two lines of one element in one sample by 0.12 eV on average, or 25% of their mean size (HSE06 by 0.12 eV and PBEsol by 0.14 eV), and by 0.6 at most, and had the right sign in 24 of the 25 of 0.2 eV or more. It missed 6 distances between lines of unlike elements by 0.17 eV on average, or 0.06% (HSE06 by 0.16 eV and PBEsol by 0.24 eV), and by 0.3 at most. In a change of those from one species or surface to another it missed by 0.23 eV, or 25% of the changes' mean size. That met our own marks. It had no case like this one, with such a species on this sort of substrate, so these values' errors may be larger. The scale of Al is set in a metallic crystal, and carries over to other materials less well. On such scales r²SCAN's binding energies of gases were off from measurements by -0.1 to +0.1 eV for Sn, -1.2 to -0.3 eV for Ti, -1.1 to -0.3 eV for Cr, +0.3 to +0.4 eV for Fe and +0.2 to +0.9 eV for Co (at most 0.3%), and no other element was tested. A distance between such a line and another element's has that error too, and shifts between like compounds should be surer. On the molecules by which we chose the PAW files, r²SCAN's shifts differed on average from those of all-electron PySCF, whose whole core relaxes, by 0.15 eV for Al (6%; 6 molecules; 0.09 eV in the final-state part alone), 0.05 eV for C (1%; 10 molecules; 0.03 eV in the final-state part alone) and 0.18 eV for Si (7%; 6 molecules; 0.11 eV in the final-state part alone). In tests on a few insulators and semiconductors, a line moved by 0.03 eV on average and 0.16 at most with the holes twice as far apart, at the same coverage (21 holes, in PBEsol); by 0.03 eV on average and 0.10 at most with a thicker slab (9 holes, in PBEsol); by 0.01 eV on average and 0.08 at most with a finer k-mesh (15 holes, in PBEsol); by 0.03 eV on average and 0.13 at most with a cutoff of 600 eV and exact projectors (9 holes, in r²SCAN). No shift of a surface species from a free molecule was checked against measurements, and such a one also has the error of the face's vacuum level. The lines are for this coverage, and include the field of the species in the other cells. In three PBEsol tests outside metals, a quarter of the coverage moved a line by 0.14 to 0.37 eV, or 14 to 27% of the species' change to the vacuum level. A line also depends on its structure: bonds 0.02 Å shorter moved one molecule's Hf 4f by 0.22 eV.", "substrate": {"about": "Its own lines are of a hole on one atom near the clean slab's middle, which is only 4 Å under its outermost atoms, moved by their initial-state shifts to the mean of that element's atoms there.", "binding_energy_eV": {"Si 2p3/2": {"r²SCAN": 104.24, "HSE06": 104.29, "PBEsol": 104.34}}, "standard_deviation_of_those_atoms'_levels_in_r²SCAN_eV": {"Si": 0.17}, "electronic_permittivity_in_the_slab's_middle_in_r²SCAN": 12.6, "change_of_the_vacuum_level_from_the_clean_face's_in_r²SCAN_eV": -0.22}, "lines": [{"line": "Al 2p3/2", "atom": "Al1", "which_is": "Al in AlEt3, bonded to 3 C, and to Si of the surface", "atoms_like_it_with_itself": 1, "bond_lengths_ang": {"C": [1.99, 2.01, 2.03], "surface Si": [2.56]}, "height_over_the_clean_face's_outermost_heavy_atom_ang": 2.3, "binding_energy_eV": {"r²SCAN": 76.6, "HSE06": 76.48, "PBEsol": 76.56}, "shifts": [{"from": "free AlEt3's Al bonded to 3 C", "eV": {"r²SCAN": -2.31, "HSE06": -2.4, "PBEsol": -2.31}, "initial-state_part_in_r²SCAN_eV": -0.07, "final-state_part_in_r²SCAN_eV": -2.24}], "in_r²SCAN": {"bader_charge_without_and_with_the_hole_e": [2.2, 1.89], "species'_gain_of_bader_electrons_with_the_hole": 0.65, "correction_for_the_hole's_images_already_included_eV": 2.77}}, {"line": "C 1s", "atom": "C2", "which_is": "C in AlEt3, bonded to 2 H, C and Al", "atoms_like_it_with_itself": 2, "bond_lengths_ang": {"H": [1.1, 1.1], "C": [1.53], "Al": [1.99]}, "height_over_the_clean_face's_outermost_heavy_atom_ang": 2.9, "binding_energy_eV": {"r²SCAN": 287.93, "HSE06": 287.9, "PBEsol": 288.03}, "shifts": [{"from": "free AlEt3's C bonded to 2 H, C and Al", "eV": {"r²SCAN": -1.43, "HSE06": -1.5, "PBEsol": -1.45}, "initial-state_part_in_r²SCAN_eV": 0.13, "final-state_part_in_r²SCAN_eV": -1.56}], "in_r²SCAN": {"bader_charge_without_and_with_the_hole_e": [-0.57, -1.27], "species'_gain_of_bader_electrons_with_the_hole": 0.19, "range_of_the_like_atoms'_initial-state_shifts_from_this_one_eV": [0.0, 0.32], "correction_for_the_hole's_images_already_included_eV": 3.01}}, {"line": "C 1s", "atom": "C3", "which_is": "C in AlEt3, bonded to 2 H, C and Al", "atoms_like_it_with_itself": 1, "bond_lengths_ang": {"H": [1.1, 1.13], "C": [1.52], "Al": [2.03]}, "height_over_the_clean_face's_outermost_heavy_atom_ang": 2.0, "binding_energy_eV": {"r²SCAN": 288.03, "HSE06": 288.05, "PBEsol": 288.1}, "shifts": [{"from": "free AlEt3's C bonded to 2 H, C and Al", "eV": {"r²SCAN": -1.33, "HSE06": -1.35, "PBEsol": -1.38}, "initial-state_part_in_r²SCAN_eV": 1.01, "final-state_part_in_r²SCAN_eV": -2.34}], "in_r²SCAN": {"bader_charge_without_and_with_the_hole_e": [-0.56, -1.27], "species'_gain_of_bader_electrons_with_the_hole": 0.26, "correction_for_the_hole's_images_already_included_eV": 2.73}}, {"line": "C 1s", "atom": "C4", "which_is": "C in AlEt3, bonded to 3 H and C", "atoms_like_it_with_itself": 2, "bond_lengths_ang": {"H": [1.1, 1.1, 1.1], "C": [1.53]}, "height_over_the_clean_face's_outermost_heavy_atom_ang": 1.9, "binding_energy_eV": {"r²SCAN": 288.96, "HSE06": 288.92, "PBEsol": 288.92}, "shifts": [{"from": "free AlEt3's C bonded to 3 H and C", "eV": {"r²SCAN": -1.39, "HSE06": -1.43, "PBEsol": -1.45}, "initial-state_part_in_r²SCAN_eV": 0.37, "final-state_part_in_r²SCAN_eV": -1.76}], "in_r²SCAN": {"bader_charge_without_and_with_the_hole_e": [0.05, -1.11], "species'_gain_of_bader_electrons_with_the_hole": 0.12, "range_of_the_like_atoms'_initial-state_shifts_from_this_one_eV": [0.0, 0.27], "correction_for_the_hole's_images_already_included_eV": 2.85}}, {"line": "C 1s", "atom": "C5", "which_is": "C in AlEt3, bonded to 3 H and C", "atoms_like_it_with_itself": 1, "bond_lengths_ang": {"H": [1.09, 1.1, 1.14], "C": [1.51]}, "height_over_the_clean_face's_outermost_heavy_atom_ang": 2.3, "binding_energy_eV": {"r²SCAN": 289.29, "HSE06": 289.32, "PBEsol": 289.23}, "shifts": [{"from": "free AlEt3's C bonded to 3 H and C", "eV": {"r²SCAN": -1.06, "HSE06": -1.03, "PBEsol": -1.14}, "initial-state_part_in_r²SCAN_eV": 1.3, "final-state_part_in_r²SCAN_eV": -2.36}], "in_r²SCAN": {"bader_charge_without_and_with_the_hole_e": [0.02, -1.07], "species'_gain_of_bader_electrons_with_the_hole": 0.22, "correction_for_the_hole's_images_already_included_eV": 2.79}}, {"line": "Si 2p3/2", "atom": "Si6", "which_is": "surface Si bonded to 3 Si, and to Al of the species", "atoms_like_it_with_itself": 1, "bond_lengths_ang": {"Si": [2.36, 2.36, 2.36], "species Al": [2.56]}, "height_over_the_clean_face's_outermost_heavy_atom_ang": -0.2, "binding_energy_eV": {"r²SCAN": 103.85, "HSE06": 103.91, "PBEsol": 104.0}, "shifts": [{"from": "the substrate's own line", "eV": {"r²SCAN": -0.4, "HSE06": -0.38, "PBEsol": -0.35}, "initial-state_part_in_r²SCAN_eV": -0.46, "final-state_part_in_r²SCAN_eV": 0.06}], "in_r²SCAN": {"bader_charge_without_and_with_the_hole_e": [-0.01, -1.36], "correction_for_the_hole's_images_already_included_eV": 2.47}}], "agreement_of_the_functionals": {"shifts_whose_sign_they_agree_on": 6, "shifts_whose_sign_they_disagree_on": 0, "their_mean_span": "0.07 eV, or 5% of the shifts' mean size"}, "clean_face's_top_atoms'_binding_energies_in_r²SCAN_eV": ["Si bonded to 3 Si, 0.0 Å deep: 103.74", "Si bonded to 4 Si, 1.5 Å deep: 104.27", "Si bonded to 3 Si, 0.7 Å deep: 104.46"], "structure": {"about": "In Å, with z along the outward normal. The atoms with lines are numbered, and the rest of the species and the slab's nearest atoms follow.", "cell_ang": [[10.872, 0.0, 0.0], [0.0, 10.872, 0.0], [0.0, 0.0, 24.0]], "atoms": ["Al1 0.00 0.00 0.00", "C2 1.82 -0.46 0.67", "C3 -1.17 -1.64 -0.24", "C4 2.78 -1.10 -0.34", "C5 -1.95 2.36 -0.01", "Si6 0.25 0.72 -2.45", "C -0.94 1.59 0.80", "H -2.34 3.27 0.46", "H -1.47 2.77 -0.95", "H -2.80 1.75 -0.32", "H -1.46 1.18 1.68", "H -0.18 2.27 1.20", "C -0.41 -2.92 -0.56", "H 0.29 -3.16 0.24", "H -1.05 -3.79 -0.71", "H 0.20 -2.80 -1.47", "H -1.84 -1.34 -1.11", "H -1.89 -1.80 0.57", "H 2.37 -2.03 -0.74", "H 2.94 -0.43 -1.20", "H 3.76 -1.32 0.08", "H 2.27 0.46 1.07", "H 1.72 -1.13 1.54", "Si -2.67 -1.71 -2.84", "Si -1.38 2.36 -2.91", "Si -0.68 -0.95 -3.83", "Si 1.98 1.64 -3.76", "Si -4.31 -0.09 -2.25", "Si -6.72 -3.11 -2.98", "Si 1.20 5.25 -2.29", "Si -8.77 -3.93 -3.73", "Si -5.91 -1.06 -3.73", "Si -0.48 4.36 -3.73", "Si -3.37 1.49 -3.76"]}, "run_times": ["the ground state of a slab in VASP, in PBEsol and then r²SCAN, with its answer to a field (94 atoms): 434 s on 16 vCPUs (AMD EPYC).", "the ground state of a slab in VASP, in PBEsol and then r²SCAN and then HSE06 (94 atoms): 634 s on 16 vCPUs (AMD EPYC).", "a core hole of a slab in VASP, in PBEsol and then r²SCAN, 6 runs (94 atoms): 214 to 356 s each on 16 vCPUs (AMD EPYC).", "a core hole of a slab in VASP, in PBEsol and then r²SCAN and then HSE06, 6 runs (94 atoms): 320 to 507 s each on 16 vCPUs (AMD EPYC, Intel Xeon)."]}